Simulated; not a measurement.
{"formula": "GeCl4", "space_group": "P2_1/c", "property": "relaxed structure and formation energy", "method": {"name": "r²SCAN+rVV10", "program": "dft", "known_error": "On crystals of molecules or chains in our tests, it missed measured formation enthalpies by 0.07 eV per atom and volumes by 3% on average. Its competing phases and elements may have used any of our builds. Put on one zero, their energies agreed within 0.13 meV per atom in nine of ten, but about one magnetic run in fifty ended in another state."}, "notes": ["A learned potential took the relaxation's first steps, and DFT finished it. No distortion of lower symmetry was looked for, except any that an order of spins or orbitals brings, so the crystal may be unstable against one.", "The hull is built from a list of measured and predicted phases of these elements, in the same method. Most of those were relaxed by a learned potential and then loosely by DFT, which in a few left the potential's cell as it was.", "The cohesive energy is relative to free atoms, and not to free molecules.", "A label such as Cl1 counts that element's sites, in the structure's order.", "The formation energy is relative to diamond Ge and Cl₂ molecules.", "In a crystal of molecules, the gap in r²SCAN+rVV10 was typically 35 to 45% narrower than by G₀W₀ in our tests."], "caution": "Some of these results are doubtful; see the notes after them.", "structure": {"cell": {"a": 9.487, "b": 6.345, "c": 9.565, "beta": 102.28}, "sites": [["Ge", "4e", 0.2481, 0.0764, 0.3646], ["Cl", "4e", 0.0683, 0.0729, 0.1902], ["Cl", "4e", 0.1942, 0.5811, 0.0409], ["Cl", "4e", 0.3087, 0.1089, 0.9214], ["Cl", "4e", 0.4231, 0.5807, 0.8047]], "relaxed_in": "r²SCAN+rVV10", "before_relaxation": {"source": "a measured one from the Crystallography Open Database", "space_group": "P2_1/c", "cell": {"a": 9.69, "b": 6.451, "c": 9.774, "beta": 103.07}, "sites": [["Ge", "4e", 0.2484, 0.0735, 0.3602], ["Cl", "4e", 0.0716, 0.0695, 0.1904], ["Cl", "4e", 0.198, 0.5781, 0.0323], ["Cl", "4e", 0.3079, 0.1201, 0.9147], ["Cl", "4e", 0.4165, 0.5803, 0.8021]]}}, "values": {"formation_energy_eV_per_atom": -1.155, "energy_above_hull_meV_per_atom": 0, "cohesive_energy_eV_per_atom": 3.02, "band_gap_eV": 4.6, "gap_is_direct": false, "least_direct_gap_eV": 4.66, "density_g_per_cm3": 2.53, "volume_Å3_per_atom": 28.13, "magnetic_order": "none", "dimensions_of_bonding": 0, "is_polar": false, "nearest_neighbours_Å": {"Ge–Cl": 2.11}, "neighbours": {"Ge": "4 Cl (1 at 2.11 and 3 at 2.12 Å) [GeCl₄ tetrahedron]", "Cl1": "1 Ge at 2.12 Å", "Cl2": "1 Ge at 2.11 Å", "Cl3": "1 Ge at 2.12 Å", "Cl4": "1 Ge at 2.12 Å"}, "lowest_mixture_of_other_formulas": [{"formula": "Ge3Cl8", "space_group": "F-43c", "share_of_atoms": 0.733, "formation_energy_eV_per_atom": -1.041, "structure_is_from": "the Materials Project"}, {"formula": "Cl2", "space_group": "Cmce", "share_of_atoms": 0.267, "formation_energy_eV_per_atom": -0.207, "structure_is_from": "the Materials Project"}], "energy_above_that_mixture_meV_per_atom": -337}, "measured": ["Measured at 193 K: a = 9.690 Å, b = 6.451 Å, c = 9.774 Å and β = 103.07° (Merz and Driess, Acta Crystallographica C, 2002; COD 2012797). The relaxed volume is 5.5% smaller. In the measured cell, the relaxed fractional coordinates put every atom within 0.11 Å of its measured place.", "Measured: volume 29.76 Å³/atom (193 K, diffraction)."], "notes_on_the_results": {"notes": ["Its volume ends 5% smaller than in the measured structure from which it began. The calculation leaves out thermal and zero-point expansion.", "The strongest bonds, judged by their lengths, form separate GeCl₄ groups, and the shortest contact between those is Cl–Cl at 3.65 Å.", "Another structure of this formula, one built by analogy with a form of GeBr₄, in space group Pa-3, is level with the crystal, and has nearly the same volume.", "No moments survive from a start with parallel spins.", "The band gap is indirect, from the zone-boundary point k = (0.5, 0, 0) to Γ. The least direct gap lies at Γ. Here k is in the reciprocal axes of the conventional cell."]}, "run_times": {"relaxation_and_ground_state": ["r²SCAN+rVV10 single point (20 atoms, 18 k-points, spin-polarised): 85 s on 4 vCPUs (AMD EPYC 7R43).", "r²SCAN+rVV10 relaxation, 2 runs (20 atoms): 21 s (72 k-points, 2 steps) and 47 s (18 k-points, 8 steps) on 4 vCPUs.", "r²SCAN+rVV10 single point with band energies, 2 runs (20 atoms, 18 k-points): 17 s (bands at 34 k-points) and 35 s (bands at 73 k-points) on 4 vCPUs.", "Together these used 14 vCPU-minutes."]}}